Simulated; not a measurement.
{"formula": "KCe(NH2)4", "space_group": "C2/c", "property": "Bader charges", "method": {"name": "r²SCAN, with Bader's analysis of the density", "program": "our DFT code", "known_error": "In our tests on over 100 crystals, our DFT code's and VASP's mean charges of an element differed by 0.01 e in the median, and by about 0.3 e at most, in perchlorates, where our DFT code's match a calculation with all the electrons."}, "notes": ["A Bader charge is not an oxidation state: in a salt it's usually smaller, and in an alloy it also counts how the atoms share the space.", "Our own script averages the atoms' charges, and gives any maximum of the density on a bond between two like atoms of a non-metal or metalloid to those atoms.", "The remaining notes are on the crystal's structure and ground state.", "r²SCAN leaves the 4f electron of trivalent Ce at the Fermi level, which can make an insulator a metal. A partly filled 4f shell has several states in r²SCAN, and a calculation can end in one that is up to 0.1 eV per atom above the lowest.", "Beside the open 4f shell of trivalent Ce, Eu or Yb, the gap in r²SCAN usually opens at the 4f levels, and was 4 to 8 times too narrow in our tests on five oxides.", "r²SCAN can choose the wrong magnetic order, or give one to a crystal that really has none."], "caution": "The crystal's structure or ground state is in some doubt; see the notes after the results.", "values": {"mean_charges_e": {"K": 0.84, "Ce": 2.1, "N": -1.37, "H": 0.32}, "mean_basin_volumes_Å3": {"K": 21.4, "Ce": 19.7, "N": 20.2, "H": 5.5}}, "structure": {"cell": {"a": 7.404, "b": 16.956, "c": 6.21, "beta": 121.46}, "sites": [["K", "4e", 0, 0.194, 0.25], ["Ce", "4e", 0, 0.4305, 0.25], ["N", "8f", 0.2207, 0.4515, 0.7197], ["N", "8f", 0.222, 0.3294, 0.2134], ["H", "8f", 0.1281, 0.158, 0.7436], ["H", "8f", 0.1317, 0.0241, 0.1954], ["H", "8f", 0.1569, 0.3029, 0.0409], ["H", "8f", 0.2228, 0.4162, 0.8544]], "relaxed_in": "r²SCAN", "starting_structure": "a guess, made by putting other elements into another crystal's structure, and relaxing or resizing it with learned potentials"}, "ground_state": {"method": "r²SCAN", "program": "our DFT code", "energy_above_hull_meV_per_atom": 0, "magnetic_order": "ferromagnetic", "kind_of_order_is_decided_in_this_method": false}, "notes_on_the_results": {"notes": ["The remaining notes are on the crystal's structure and ground state.", "The magnetic order is undecided, since the lowest states are too close to rank with confidence."]}, "run_times": {"this_property": ["Our DFT code, r²SCAN single point with Bader charges (28 atoms, 120 k-points, spin-polarised): 69 s on 16 vCPUs (Intel Xeon)."]}}